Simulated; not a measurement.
{"formula": "Na2UMoO6", "space_group": "P2_1/c", "property": "effective masses", "method": {"name": "r²SCAN+U without spin–orbit coupling or phonons, as the bare bands' conductivity masses, averaged over each edge's carriers at 300 K", "program": "The DFT code and BoltzTraP2 26.3.1", "known_error": "We have no test on magnets or on f bands, whose masses depend strongly on the functional and the U."}, "notes": ["A carrier's mass is the harmonic mean over directions.", "The distance to the next band is the least at one k-point, among the states within 0.1 eV of the edge.", "A density-of-states mass is that of one band with both spins which would hold as many carriers.", "The moments are held in their order, which a real crystal may have lost at 300 K. Another order, even of nearly the same energy, can halve or double a heavy mass.", "These masses can depend strongly on the U, and with the same U two codes differed by a quarter in one of our tests. Real carriers in such a crystal may hop as small polarons, which are left out.", "In reality an actinide's 5f bands are much changed by spin–orbit coupling and by correlation, which are left out, so the figures for any edge that is made of them are only a rough guide.", "Coordinates of k are in the reciprocal axes of the conventional cell.", "The remaining notes are on the crystal's structure and ground state.", "The gap in r²SCAN+U may be too narrow, but a U on Mo or W can also open a gap in a crystal that is really a metal.", "r²SCAN+U can choose the wrong magnetic order, or give one to a crystal that really has none."], "caution": "Some of these results are doubtful; see the notes after them.", "structure": {"cell": {"a": 5.595, "b": 5.681, "c": 9.727, "beta": 124.94}, "sites": [["Na", "4e", 0.2425, 0.0348, 0.7499], ["U", "2a", 0, 0, 0], ["Mo", "2d", 0.5, 0, 0.5], ["O", "4e", 0.154, 0.2095, 0.4542], ["O", "4e", 0.2577, 0.7132, 0.4538], ["O", "4e", 0.3439, 0.0258, 0.2574]], "relaxed_in": "r²SCAN+U (U = 1 eV on uranium and 2.7 eV on Mo)", "starting_structure": "a calculated one from the Alexandria database"}, "values": {"electron_mass_mₑ": 2.1, "electron_masses_by_direction_mₑ": {"at 2° from the normal to the ab plane": 1.2, "at 2° from a": 3.4, "along b": 3.6}, "electron_density_of_states_mass_mₑ": 1.4, "effective_density_of_conduction_states_at_300_K_per_cm3": 4.3e+19, "conduction_bottom_at": "zone-boundary point k = (0.5, 0, 0)", "distance_to_the_next_conduction_band_of_its_spin_eV": 0.18, "distance_to_the_conduction_bottom_of_the_other_spin_eV": 0.33, "hole_mass_mₑ": 1.2, "hole_masses_by_direction_mₑ": {"along b": 0.73, "at 2° from a": 0.88, "at 2° from the normal to the ab plane": 34}, "hole_density_of_states_mass_mₑ": 2.0, "effective_density_of_valence_states_at_300_K_per_cm3": 7.2e+19, "valence_top_at": "zone-boundary point k = (0.5, 0.5, −0.5)", "distance_to_the_next_valence_band_of_its_spin_eV": 0.0, "distance_to_the_valence_top_of_the_other_spin_eV": 2.03}, "ground_state": {"method": "r²SCAN+U", "program": "dft", "energy_above_hull_meV_per_atom": 81, "magnetic_order": "ferromagnetic"}, "notes_on_the_results": {"notes": ["Two bands of one spin meet at the valence top, to within 5 meV.", "The real crystal may be a metal, without these band edges.", "The remaining notes are on the crystal's structure and ground state.", "The gap depends on the magnetic order: on the k-points of the final runs in r²SCAN+U, an order with opposed spins at +3.1 meV per Mo has a gap about 0.5 eV wider than the given order's."]}, "run_times": {"this_property": ["r²SCAN+U single point with band energies, 5 runs (20 atoms, 192 k-points, spin-polarised): from 60 s (bands at 67 k-points) to 2.9 min (bands at 320 k-points) on 16 vCPUs (Intel Xeon), summing to 11 min.", "BoltzTraP2, band interpolation and Boltzmann transport (20 atoms, 9 bands, 570 irreducible k-points): 7 s on 4 vCPUs (Intel Xeon).", "Together these used 3.0 vCPU-hours."]}}